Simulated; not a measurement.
{"formula": "SmAuPb", "space_group": "P6_3/mmc", "property": "Bader charges", "method": {"name": "r²SCAN, with Bader's analysis of the density", "program": "our DFT code", "known_error": "In our tests on ten compounds of lanthanides with 4f in the core, our DFT code's charge on the lanthanide was 0.03 to 0.08 e higher than VASP's, and no other element's differed by more."}, "notes": ["A Bader charge is not an oxidation state: in a salt it's usually smaller, and in an alloy it also counts how the atoms share the space.", "Our own script averages the atoms' charges, and gives any maximum of the density on a bond between two like atoms of a non-metal or metalloid to those atoms.", "Electrons between the atoms, as in an electride, count as an atom's unless the density has a maximum there.", "The values leave out spin–orbit coupling.", "The remaining notes are on the crystal's structure and ground state.", "A real form can lie above another if it is made at high pressure or temperature. DFT can also misrank two forms, as r²SCAN puts rutile above anatase, and hcp Co above bcc.", "Sm is calculated as trivalent, with its 4f electrons held in the core, so their moment and levels are left out. Its PAW file is pslibrary's, regenerated with an added f projector that was set by agreement with VASP.", "The ground state's values with spin–orbit coupling are our DFT code's without it, plus the changes that VASP finds in r²SCAN, since our DFT code can't add it with our PAW files that hold 4f electrons in the core."], "values": {"mean_charges_e": {"Sm": 1.57, "Au": -1.07, "Pb": -0.5}, "mean_basin_volumes_Å3": {"Sm": 20.5, "Au": 27.5, "Pb": 28.7}}, "structure": {"cell": {"a": 4.795, "c": 7.696}, "sites": [["Sm", "2a", 0, 0, 0], ["Au", "2c", "1/3", "2/3", 0.25], ["Pb", "2d", "1/3", "2/3", 0.75]], "relaxed_in": "r²SCAN", "starting_structure": "a calculated one from the Materials Project"}, "ground_state": {"method": "r²SCAN", "program": "our DFT code", "energy_above_hull_meV_per_atom": 180, "magnetic_order_without_4f_moments": "none"}, "notes_on_the_results": {"notes": ["The remaining notes are on the crystal's structure and ground state.", "The crystal lies 180 meV per atom above another structure of this formula, one built by analogy with a form of GdAuPb, in space group F-43m."]}, "run_times": {"this_property": ["Our DFT code, r²SCAN single point with Bader charges (6 atoms, 700 k-points, spin-polarised): 39 s on 4 vCPUs (AMD EPYC)."]}}